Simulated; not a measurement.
{"formula": "Mn4Fe2Ga3", "space_group": "P-3m1", "property": "plasma frequency and Fermi velocity", "method": {"name": "r²SCAN", "program": "The DFT code and BoltzTraP2 26.3.1", "known_error": "In our tests on 28 metals, its plasma frequencies missed the measured ones by 13% in the median and were mostly too high, most of all in the magnets Fe and FeSn, at 1.7 and 2.6 times the measured."}, "notes": ["BoltzTraP2 interpolated the bands from 564 irreducible k-points. The sums over the Fermi surface are at 300 K, without spin–orbit coupling. The plasma frequency is Drude's, unscreened. All electrons are taken to have one mean free path λ, which isn't calculated. Correlations that make electrons heavier are left out.", "These are the figures of the magnetic order that is given, and can change much with that order.", "The remaining notes are on the crystal's structure and ground state.", "r²SCAN puts the magnetic metals Cr, Fe and Co too low in energy beside many of their compounds, so one that has been made can seem unstable, most of all where that element is among its competing phases.", "r²SCAN can give a metal moments that are too large, or that the real one lacks, and can choose the wrong order.", "r²SCAN's large moments on Mn made several metals' volumes over 5% too large in our tests."], "values": {"plasma_frequency_eV": 5.33, "rms_fermi_velocity_1e5_m_per_s": 5.02, "resistivity_times_mean_free_path_1e-16_ohm_m2": 11.1, "lowest_plasma_frequency_eV": 4.75, "highest_plasma_frequency_eV": 5.59, "resistivity_times_mean_free_path_along_best_axis_1e-16_ohm_m2": 9.74, "resistivity_times_mean_free_path_along_worst_axis_1e-16_ohm_m2": 15.2, "spin_polarisation_of_current_percent": 75}, "structure": {"cell": {"a": 4.231, "c": 7.886}, "sites": [["Mn", "2c", 0, 0, 0.3336], ["Mn", "2d", "1/3", "2/3", 0.1094], ["Fe", "2d", "1/3", "2/3", 0.4428], ["Ga", "1a", 0, 0, 0], ["Ga", "2d", "1/3", "2/3", 0.7579]], "relaxed_in": "r²SCAN", "starting_structure": "a calculated one from the Alexandria database"}, "ground_state": {"method": "r²SCAN", "program": "dft", "energy_above_hull_meV_per_atom": 52, "magnetic_order": "ferromagnetic"}, "notes_on_the_results": {"notes": ["The plasma frequency is 5.59 eV in the ab plane and 4.75 along c, with a root mean square of 5.33.", "The resistivity times λ is 9.74 × 10⁻¹⁶ Ω m² in the ab plane and 15.2 along c, with a harmonic mean of 11.1.", "The mean plasma frequency is 4.99 eV for the majority spin and 1.87 eV for the minority spin, which add in squares. In these sums the two spins have 0.18 and 0.40 states per eV and atom, with root-mean-square velocities of 8.42 and 2.12 × 10⁵ m/s. With one relaxation time, the current's spin polarisation is 75%, in favour of the majority spin."]}, "run_times": {"this_property": ["r²SCAN single point with band energies, 6 runs (9 atoms, 900 k-points, spin-polarised): from 12 s (bands at 84 k-points) to 31 s (bands at 320 k-points) on 16 vCPUs (AMD EPYC), summing to 2.2 min.", "BoltzTraP2, band interpolation and Boltzmann transport, 3 runs (9 atoms, 12 bands): from 20 s (564 irreducible k-points) to 22 s (202 irreducible k-points) on 4 vCPUs (AMD EPYC), summing to 63 s.", "Together these used 40 vCPU-minutes."]}}